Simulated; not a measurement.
{"formula": "MgSiP2", "space_group": "I-42d", "property": "the band gap in LAK, TASK, mTASK or HLE17, semilocal stand-ins for a hybrid", "method": {"name": "a meta-GGA made for gaps, starting from the crystal as relaxed in r²SCAN", "program": "VASP 6.6.1", "settings": {"functional": "TASK"}, "run_in": "TASK", "in_general": "Each meta-GGA is self-consistent on the ground state's structure and magnetic order, without spin–orbit coupling. In our tests against measured gaps, mean errors for s–p semiconductors and wide-gap insulators were: TASK +0.1 and −0.5 eV, mTASK +0.4 and +0.5, LAK −0.2 and −2.4, HLE17 −0.3 and −1.7, and r²SCAN −0.6 and −2.5. All were low for oxides with empty d shells, and TASK averaged −0.7 in oxides and fluorides. VASP gives the levels, and our own scripts find the band edges. Any check in GPAW calls Libxc through a wrapper of our own for LAK and HLE17, and makes some of its PAW files afresh."}, "structure": {"cell": {"a": 5.721, "c": 10.195}, "sites": [["Mg", "4a", 0, 0, 0], ["Si", "4b", 0, 0, 0.5], ["P", "8d", 0.2927, 0.25, 0.125]], "relaxed_in": "r²SCAN", "starting_structure": "a calculated one from the Open Quantum Materials Database"}, "values": {"band_gap_in_TASK_in_eV": 2.16, "excess_of_the_least_direct_gap_over_the_band_gap_in_TASK_in_eV": 0}, "notes_on_the_results": {"notes": ["Band gap in TASK, by VASP, on the structure that r²SCAN gave: 2.16 eV, direct, at Γ.", "Band gap in r²SCAN itself, by our DFT code in the ground state: 1.62 eV, direct, at Γ."]}, "run_times": {"this_calculation": ["VASP, TASK ground state and band-edge search (8 atoms, 75 k-points): 57 s on 16 vCPUs (AMD EPYC)."]}}